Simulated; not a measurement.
{"formula": "LiV3O8", "space_group": "P2_1/m", "property": "the electronic and static permittivities, Born charges and optical vibrations at Γ", "method": {"name": "the dielectric response, starting from the crystal as relaxed in PBE+U (U = 2.4 eV on V)", "program": "our DFT code", "run_in": "PBE+U", "as_run": ["Our DFT code calculated the response to a field and the vibrations at Γ by perturbation theory in PBE+U, for the relaxed crystal."], "by_quantity": ["birefringence: PBE+U, of the electrons alone, at long wavelengths; in size", "refractive index: PBE+U, of the electrons alone, at long wavelengths"], "in_general": "Perturbation theory gives the electronic permittivity and, except in most magnets, the Born charges. Where it can't take the ground state's functional, another stands in. Harmonic vibrations give the ions' part. Against measurements, r²SCAN's electronic permittivity was typically 5% off (HSE06's 2%), at worst 31% high or 66% low, and the top frequency 3%. Across 120 crystals, r²SCAN's static permittivity was typically 4% off below 20, and 21% above. Our DFT code gives the electrons' response and force constants. A repeat uses VASP. Our own scripts take slopes where runs give only forces or Berry phases, impose symmetry and sum rules, find the modes, and apply Gonze and Lee's formulas."}, "notes": ["Our DFT code calculated the response to a field and the vibrations at Γ by perturbation theory in PBE+U, for the relaxed crystal."], "caution": "Some of these results are doubtful; see the notes after them.", "structure": {"cell": {"a": 6.866, "b": 3.588, "c": 11.909, "beta": 104.9}, "sites": [["Li", "2e", 0.1803, 0.25, 0.1834], ["V", "2e", 0.6933, 0.25, 0.0374], ["V", "2e", 0.73, 0.25, 0.3089], ["V", "2e", 0.8754, 0.25, 0.5825], ["O", "2e", 0.0497, 0.25, 0.427], ["O", "2e", 0.1828, 0.25, 0.6748], ["O", "2e", 0.3947, 0.25, 0.9607], ["O", "2e", 0.5042, 0.25, 0.2263], ["O", "2e", 0.6776, 0.25, 0.4537], ["O", "2e", 0.7736, 0.25, 0.6905], ["O", "2e", 0.8186, 0.25, 0.9387], ["O", "2e", 0.8653, 0.25, 0.1725]], "relaxed_in": "PBE+U (U = 2.4 eV on V)", "starting_structure": "a calculated one from the Materials Project"}, "values": {"electronic_permittivity": 5.27, "static_permittivity": null, "refractive_index": 2.295, "birefringence": 0.617, "lowest_optical_vibration_at_Γ_in_cm⁻¹": -82, "highest_vibration_at_Γ_without_the_longitudinal_shift_in_cm⁻¹": 1024, "highest_vibration_at_Γ_with_the_longitudinal_shift_in_cm⁻¹": 1026}, "notes_on_the_results": {"notes": ["Electronic permittivity ε∞, with the ions held: 6.44 along b, and from 3.69 to 5.67 in the plane of a and c, with a mean of 5.27. Well below the gap and above the vibrations, the mean gives a refractive index of 2.295, and the birefringence is 0.617.", "Born charges in e, as means over directions, with their range over an element's sites: Li +1.52, V +4.70 to +5.54, O −2.80 to −1.38.", "The static permittivity is too unsure to count as a result. A vibration at Γ is imaginary, at 82i cm⁻¹, so in PBE+U the crystal would distort, unless zero-point motion or heat holds it. The ions' response holds only at a minimum. Moving the atoms along the vibration at 82i cm⁻¹ would lower the space group to P-1. From the electrons and the real vibrations alone, the static permittivity would be 53.1 along b, and from 8.35 to 35.6 in the plane of a and c, with a mean of 32.3.", "Optical vibrations at Γ, without the longitudinal shift, run from 82i to 1024 cm⁻¹, and number 69. Other imaginary ones lie at 81i cm⁻¹. The lowest one's kinetic energy is 95% Li, and the highest one's 74% O and 26% V. With the field that a long polar wave brings, the highest frequency in any direction is 1026 cm⁻¹."], "on_the_method": {"caveats": ["The static permittivity is too unsure to count as a result. A vibration at Γ is imaginary, at 82i cm⁻¹, so in PBE+U the crystal would distort, unless zero-point motion or heat holds it.", "Other imaginary ones lie at 81i cm⁻¹."]}}, "run_times": {"this_calculation": ["Our DFT code, PBE+U DFPT Γ-point phonons, permittivity and Born charges with their ground state (24 atoms, 60 k-points, 240-point k-mesh for the field's response in a reduced basis): 14 min on 16 vCPUs (AMD EPYC)."]}}